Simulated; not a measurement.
{"formula": "La2AuGaTe5", "space_group": "Cmc2_1", "property": "band gap under pressure", "method": {"name": "r²SCAN+rVV10, from cells of slightly less and more volume with the shape and atoms relaxed, at 0 K", "program": "dft", "known_error": "In our tests of r²SCAN on nine mostly stiff crystals without moments, the gap's dE/d ln V was on average 1.0 eV from the measured one and its dE/dP 7 meV per GPa, though a soft crystal's error per GPa can be many times that."}, "notes": ["The remaining notes are on the crystal's structure and ground state.", "The ground state's band edges weren't searched for again with spin–orbit coupling, so its gap with that may be too wide. The ground state's two gaps alone don't show whether spin–orbit coupling has inverted the bands.", "Without spin–orbit coupling, a narrow gap in r²SCAN+rVV10 of a compound of Sb, Te, Hg or Tl can be too wide as well as too narrow.", "With spin–orbit coupling a gap in r²SCAN+rVV10 is usually too narrow, unless the bands are inverted, so it needn't be nearer the real one than the gap without."], "caution": "Some of these results are doubtful; see the notes after them.", "values": {"gap_slope_with_pressure_meV_per_GPa": -89.6, "gap_slope_with_log_volume_eV": 3.73, "least_direct_gap_slope_with_log_volume_eV": 3.64, "hydrostatic_bulk_modulus_GPa": 41.6}, "structure": {"cell": {"a": 4.426, "b": 19.579, "c": 12.845}, "sites": [["La", "4a", 0, 0.114, 0], ["La", "4a", 0, 0.1289, 0.3815], ["Au", "4a", 0, 0.2633, 0.5604], ["Ga", "4a", 0, 0.4201, 0.2217], ["Te", "4a", 0, 0.0428, 0.616], ["Te", "4a", 0, 0.3102, 0.0372], ["Te", "4a", 0, 0.3103, 0.3393], ["Te", "4a", 0, 0.3696, 0.689], ["Te", "4a", 0, 0.4986, 0.3962]], "relaxed_in": "r²SCAN+rVV10", "starting_structure": "a calculated one from the Alexandria database"}, "ground_state": {"method": "r²SCAN+rVV10", "program": "dft", "energy_above_hull_meV_per_atom": 74, "band_gap_eV": 0.21, "band_gap_with_spin_orbit_eV": 0.07, "magnetic_order": "none"}, "notes_on_the_results": {"notes": ["With 1% less and more volume (steps of 0.01 in ln V), and the shape and atoms relaxed, the pressure changes by +0.43 and −0.40 GPa, which is a bulk modulus of 41.6 GPa. Each 1% of volume changes a by 0.08%, b by 0.53% and c by 0.39%.", "The r²SCAN+rVV10 gap changes by −38 meV when squeezed and by +37 meV when stretched, so dE/d ln V is 3.73 eV and dE/dP is −89.6 meV per GPa.", "The least direct gap changes by −37 meV when squeezed and by +36 meV when stretched, so its dE/d ln V is 3.64 eV and its dE/dP is −87.5 meV per GPa.", "Spin–orbit coupling more than halves the gap in r²SCAN+rVV10, so these values, which leave it out, may be far off."]}, "run_times": {"this_property": ["r²SCAN+rVV10 relaxation in a fixed cell, 8 runs (18 atoms, 80 k-points): from 13 s (1 step) to 2.1 min (7 steps) on 16 vCPUs, summing to 6.6 min.", "r²SCAN+rVV10 single point with band energies, 3 runs (18 atoms, 80 k-points, bands at 70 k-points): 65 to 87 s each on 16 vCPUs (Intel Xeon), summing to 3.7 min.", "Together these used 2.7 vCPU-hours."]}}